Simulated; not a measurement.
{"formula": "Ag2PO3F", "space_group": "C2/c", "property": "band gap under pressure", "method": {"name": "r²SCAN, from cells of slightly less and more volume with the shape and atoms relaxed, at 0 K", "program": "dft", "known_error": "In our tests of r²SCAN on nine mostly stiff crystals without moments, the gap's dE/d ln V was on average 1.0 eV from the measured one and its dE/dP 7 meV per GPa, though a soft crystal's error per GPa can be many times that."}, "notes": ["The remaining notes are on the crystal's structure and ground state.", "r²SCAN puts Cu's and Ag's filled d levels too high, so such a compound's gap is typically 0.8 to 1.5 eV too narrow, and can close."], "structure": {"cell": {"a": 9.35, "b": 5.446, "c": 14.825, "beta": 84.83}, "sites": [["Ag", "4a", 0, 0, 0], ["Ag", "4e", 0, 0.0336, 0.25], ["Ag", "8f", 0.1255, 0.4466, 0.6768], ["P", "8f", 0.1947, 0.4506, 0.883], ["O", "8f", 0.0802, 0.2547, 0.8751], ["O", "8f", 0.1539, 0.1491, 0.1146], ["O", "8f", 0.1839, 0.3364, 0.3176], ["F", "8f", 0.1571, 0.4339, 0.4805]], "relaxed_in": "r²SCAN", "starting_structure": "a measured one from the Crystallography Open Database"}, "values": {"gap_slope_with_pressure_meV_per_GPa": -36.1, "gap_slope_with_log_volume_eV": 1.95, "least_direct_gap_slope_with_log_volume_eV": 2.1, "hydrostatic_bulk_modulus_GPa": 54.1}, "ground_state": {"method": "r²SCAN", "program": "dft", "energy_above_hull_meV_per_atom": 4, "band_gap_eV": 1.39, "magnetic_order": "none"}, "notes_on_the_results": {"notes": ["With 2% less and more volume (steps of 0.02 in ln V), and the shape and atoms relaxed, the pressure changes by +1.17 and −1.00 GPa, which is a bulk modulus of 54.1 GPa. Each 1% of volume changes a by 0.06%, b by 0.34% and c by 0.59%, and the angles too.", "The r²SCAN gap changes by −40 meV when squeezed and by +38 meV when stretched, so dE/d ln V is 1.95 eV and dE/dP is −36.1 meV per GPa.", "The least direct gap changes by −40 meV when squeezed and by +44 meV when stretched, so its dE/d ln V is 2.10 eV and its dE/dP is −38.8 meV per GPa."]}, "run_times": {"this_property": ["r²SCAN relaxation in a fixed cell, 9 runs (28 atoms, 98 k-points): from 17 s (1 step) to 43 s (6 steps) on 16 vCPUs (AMD EPYC), summing to 5.0 min.", "r²SCAN single point with band energies, 3 runs (28 atoms): from 12 s (24 k-points, bands at 34 k-points) to 17 s (32 k-points, bands at 40 k-points) on 16 vCPUs (AMD EPYC), summing to 43 s.", "Together these used 92 vCPU-minutes."]}}